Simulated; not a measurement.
{"formula": "Ba4PdIn3", "space_group": "Pmm2", "property": "magnetic ground state among collinear orders", "method": {"name": "r²SCAN", "program": "dft", "known_error": "On metals with no moment on V to Ni or in an f shell in our tests, it told rightly whether a magnet has a net moment or is an antiferromagnet in 4 of 7, gave moments to 7 of 18 that have no magnetic order, and made weak magnets' moments several times too large. Its competing phases and elements may have used any of our builds. Put on one zero, their energies agreed within 0.13 meV per atom in nine of ten, but about one magnetic run in fifty ended in another state."}, "notes": ["The moments are spins alone, and a site's is that within a sphere whose radius is about 0.4 of its atom's shortest bond.", "A label such as Ba2 counts that element's sites, in the structure's order.", "The polarisation is averaged over about 0.1 eV."], "caution": "Some of these results are doubtful; see the notes after them.", "structure": {"cell": {"a": 5.182, "b": 4.874, "c": 12.389}, "sites": [["Ba", "1a", 0, 0, 0], ["Ba", "1b", 0, 0.5, 0.3007], ["Ba", "1c", 0.5, 0, 0.5283], ["Ba", "1d", 0.5, 0.5, 0.7991], ["Pd", "1a", 0, 0, 0.7135], ["In", "1b", 0, 0.5, 0.6098], ["In", "1c", 0.5, 0, 0.2209], ["In", "1d", 0.5, 0.5, 0.0884]], "relaxed_in": "r²SCAN", "starting_structure": "a calculated one from the Alexandria database"}, "values": {"magnetic_order": "ferromagnetic", "kind_of_order_is_decided_in_this_method": false, "net_moment_μB_per_formula_unit": 0.74, "magnetisation_T": 0.027, "site_moments_μB": {"Ba2": 0.03, "Ba3": 0.05, "Ba4": 0.03, "Pd": 0.05, "In1": 0.06, "In2": 0.05}, "spin_polarisation_at_fermi_level_percent": 12, "list_of_orders": [{"order": "parallel spins", "energy_meV_per_magnetic_atom": 0}, {"order": "no moments", "energy_meV_per_magnetic_atom": 15.7}]}, "ground_state": {"method": "r²SCAN", "program": "dft", "energy_above_hull_meV_per_atom": 50}, "notes_on_the_results": {"notes": ["By their coarse meshes of k-points, the list's energies can be several meV off.", "The magnetic order is undecided, since no order with opposed spins was tried. The values are for parallel spins. DFT often gives a metal weak moments that the real one lacks, so this one's may not be real.", "This is the lowest state found from two collinear starts. The list's distances and energies, per Pd, are from rougher runs with fewer k-points, on the structure relaxed from parallel spins. With the two compared states relaxed and with the full k-points, the best other state lies 13.4 meV per Pd higher. Most of the moment lies outside the spheres of the atoms that count as magnetic, so these energies aren't couplings between those atoms' spins."]}}